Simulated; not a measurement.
{"formula": "Rb4CaMn3F12", "space_group": "Im-3m", "property": "a calculation that gave no result", "of": {"calculation": "magnetocrystalline anisotropy", "settings": {"functional": "r2SCAN", "self-consistent": false}}, "method": {"name": "magnetocrystalline anisotropy, for the crystal as relaxed in r²SCAN+U (U = 1.7 eV on Mn)", "program": "dft"}, "notes": ["The remaining notes are on the crystal's structure and ground state.", "In our tests on five chlorides and bromides, the gap in r²SCAN with a U was up to 1.5 eV too narrow. We have tested no fluoride, whose gap may be several eV too narrow.", "r²SCAN+U can choose the wrong magnetic order, or give one to a crystal that really has none."], "structure": {"cell": {"a": 8.587}, "sites": [["Rb", "8c", 0.25, 0.25, 0.25], ["Ca", "2a", 0, 0, 0], ["Mn", "6b", 0, 0.5, 0.5], ["F", "12d", 0.25, 0, 0.5], ["F", "12e", 0.2574, 0, 0]], "relaxed_in": "r²SCAN+U (U = 1.7 eV on Mn)", "starting_structure": "a calculated one from the Alexandria database"}, "ground_state": {"method": "r²SCAN+U", "program": "dft", "energy_above_hull_meV_per_atom": 2, "magnetic_order": "antiferromagnetic"}, "notes_on_the_results": {"notes": ["It gave no orbital moments. Spin–orbit coupling is added to the collinear state by second variation. In r²SCAN the spin moments within atomic spheres are Mn ±4.20, F2 ±0.03 μB. This calculation leaves out the U, so its moments and gap differ from the ground state's. Without spin–orbit coupling, and on a rough k-mesh, the gap is about 3.6 eV. The crystal and its order are cubic, so to second order in the coupling no direction is favoured. The fourth-order constant that is left isn't calculated. Orbital moments within atomic spheres are all under 0.002 μB. The finest k-mesh has 27 points, with 333 empty bands and a smearing of 0.05 eV."]}, "run_times": {"this_calculation": ["r²SCAN single point with force-theorem magnetic anisotropy (40 atoms, 3×3×3 k-mesh, spin-polarised): 69 s on 16 vCPUs (Intel Xeon)."]}}